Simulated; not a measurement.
{"formula": "Cs2Li2ThTe4", "space_group": "C2/m", "property": "band gap", "method": {"name": "HSE06, without phonons or spin–orbit coupling, but for the values that name the coupling", "program": "dft", "known_error": "In our tests on 150 semiconductors to which it gave 1 to 4 eV, HSE06 missed the measured gap by 0.3 eV on average, and was up to about 1 eV too narrow in ionic ones."}, "notes": ["The change that spin–orbit coupling makes to the gap is from HSE06 made self-consistent with it.", "In our tests on 16 gaps under 4 eV, HSE06 with the coupling was 0.2 eV narrower than measured on average, and it can be 1 eV narrower in an ionic crystal.", "Coordinates of k are in the reciprocal axes of the conventional cell."], "values": {"band_gap_eV": 2.07, "gap_type": "indirect, but nearly direct", "valence_top_at": "zone-boundary point k = (1, 0, −0.5)", "conduction_bottom_at": "zone-boundary point k = (1, 0, 0)", "least_direct_gap_eV": 2.08, "least_direct_gap_at": "Γ", "band_gap_with_spin_orbit_eV": 1.84, "gap_type_with_spin_orbit": "direct, or nearly so", "least_direct_gap_with_spin_orbit_eV": 1.84}, "structure": {"cell": {"a": 16.936, "b": 4.648, "c": 8.765, "beta": 109.05}, "sites": [["Cs", "4i", 0.1382, 0, 0.5637], ["Li", "4i", 0.3189, 0, 0.0142], ["Th", "2a", 0, 0, 0], ["Te", "4i", 0.1937, 0, 0.1644], ["Te", "4i", 0.483, 0, 0.2322]], "relaxed_in": "r²SCAN+rVV10", "starting_structure": "a calculated one from the Alexandria database"}, "ground_state": {"method": "r²SCAN+rVV10", "program": "dft", "energy_above_hull_meV_per_atom": 0, "band_gap_eV": 1.8, "band_gap_with_spin_orbit_eV": 1.62, "magnetic_order": "none"}, "run_times": {"this_property": ["HSE06 single point with band energies, 2 runs (9 atoms): 9 s (12 k-points, bands at 1 k-point) and 23 s (36 k-points, bands at 4 k-points) on 16 vCPUs.", "HSE06+SOC single point with band energies (9 atoms, 12 k-points, bands at 1 k-point): 42 s on 16 vCPUs (AMD EPYC).", "Together these used 20 vCPU-minutes."]}}